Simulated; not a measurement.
{"formula": "TaCoRuCu", "space_group": "Pmmm", "property": "relaxed structure and formation energy", "method": {"name": "r²SCAN", "program": "dft", "known_error": "On magnetic metals in our tests, it missed measured formation enthalpies by 0.08 eV per atom and volumes by 2% on average. Its competing phases and elements may have used any of our builds. Put on one zero, their energies agreed within 0.13 meV per atom in nine of ten, but about one magnetic run in fifty ended in another state."}, "notes": ["A learned potential took the relaxation's first steps, and DFT finished it. No distortion of lower symmetry was looked for, except any that an order of spins or orbitals brings, so the crystal may be unstable against one.", "The values with spin–orbit coupling rest on a further run, with no atom moved and the spins started along c. All the others leave it out.", "The hull is built from a list of measured and predicted phases of these elements, in the same method. Most of those were relaxed by a learned potential and then loosely by DFT, which in a few left the potential's cell as it was.", "In our tests the cohesive energies of 22 transition metals missed by 0.4 eV per atom on average, and a compound carries its elements' errors in proportion.", "The states at the Fermi level are averaged over about 0.1 eV.", "Our list of phases has no other structure of this formula, so none was compared.", "r²SCAN puts the magnetic metals Cr, Fe and Co too low in energy beside many of their compounds, so one that has been made can seem unstable, most of all where that element is among its competing phases. In our tests, the formation energies of CoSb, Co₂P, Zr₂Co, HfCo₂, FeGe, FeSi and Cr₃Si lay about 0.1 to 0.2 eV per atom above measured ones, but those of Pt's alloys with Cr or Fe (CrPt₃, FePt, FePt₃ and Fe₃Pt) lay about as far below.", "r²SCAN can give a metal moments that are too large, or that the real one lacks, and can choose the wrong order."], "structure": {"cell": {"a": 3.61, "b": 3.803, "c": 3.867}, "sites": [["Ta", "1a", 0, 0, 0], ["Co", "1d", 0.5, 0, 0.5], ["Ru", "1f", 0.5, 0.5, 0], ["Cu", "1g", 0, 0.5, 0.5]], "relaxed_in": "r²SCAN", "before_relaxation": {"source": "a calculated one from the Alexandria database", "space_group": "Pmmm", "cell": {"a": 3.543, "b": 3.9, "c": 3.907}, "sites": [["Ta", "1a", 0, 0, 0], ["Co", "1d", 0.5, 0, 0.5], ["Ru", "1f", 0.5, 0.5, 0], ["Cu", "1g", 0, 0.5, 0.5]]}}, "values": {"formation_energy_eV_per_atom": -0.125, "energy_above_hull_meV_per_atom": 89, "cohesive_energy_eV_per_atom": 5.84, "band_gap_eV": 0.0, "states_at_fermi_level_per_eV_per_atom": 0.41, "unenhanced_sommerfeld_coefficient_mJ_per_K2_per_mol_of_atoms": 0.96, "density_g_per_cm3": 12.65, "volume_Å3_per_atom": 13.27, "magnetic_order": "antiferromagnetic", "kind_of_order_is_decided_in_this_method": true, "net_moment_μB_per_formula_unit": 0.0, "formation_energy_with_spin_orbit_eV_per_atom": -0.129, "band_gap_with_spin_orbit_eV": 0.0, "states_at_fermi_level_with_spin_orbit_per_eV_per_atom": 0.41, "dimensions_of_bonding": 3, "is_polar": false, "nearest_neighbours_Å": {"Co–Cu": 2.62, "Ta–Ru": 2.62}, "neighbours": {"Ta": "4 Ru at 2.62 Å, 4 Co at 2.64 Å and 4 Cu at 2.71 Å [cuboctahedron]", "Co": "4 Cu at 2.62 Å, 4 Ta at 2.64 Å and 4 Ru at 2.71 Å [cuboctahedron]", "Ru": "4 Ta at 2.62 Å, 4 Cu at 2.64 Å and 4 Co at 2.71 Å [cuboctahedron]", "Cu": "4 Co at 2.62 Å, 4 Ru at 2.64 Å and 4 Ta at 2.71 Å [cuboctahedron]"}, "shortest_distances_of_other_pairs_Å": {"Ta–Ta": 3.61, "Co–Co": 3.61, "Ru–Ru": 3.61, "Cu–Cu": 3.61}, "lowest_mixture_of_other_formulas": [{"formula": "TaRu", "space_group": "P2/m", "share_of_atoms": 0.5, "formation_energy_eV_per_atom": -0.429, "structure_is_from": "our own calculations"}, {"formula": "Co", "share_of_atoms": 0.25}, {"formula": "Cu", "share_of_atoms": 0.25}], "energy_above_that_mixture_meV_per_atom": 89}, "notes_on_the_results": {"notes": ["The formation energy is relative to bcc Ta, ferromagnetic fcc Co (lower in r²SCAN than its usual form), hcp Ru and fcc Cu."]}, "run_times": {"relaxation_and_ground_state": ["The learned potential PET-OMat, first guess at the structure, which DFT may not use (4 atoms): 10 s on 4 vCPUs (Intel Xeon).", "r²SCAN single point, 15 runs: from 9 s (4 atoms, 180 k-points, spin-polarised) to 29 s (8 atoms, 320 k-points, spin-polarised, light settings) on 4 vCPUs (Intel Xeon), summing to 4.6 min.", "r²SCAN single point (8 atoms, 1,944 k-points, spin-polarised): 46 s on 16 vCPUs (Intel Xeon).", "r²SCAN relaxation, 6 runs (spin-polarised): from 9 s (8 atoms, 360 k-points, 6 steps) to 60 s (8 atoms, 1,944 k-points, 4 steps) on 16 vCPUs, summing to 3.0 min.", "r²SCAN single point with band energies (8 atoms, 1,944 k-points, bands at 344 k-points, spin-polarised): 40 s on 16 vCPUs (Intel Xeon).", "r²SCAN single point with density of states (8 atoms, 6×6×6 k-mesh, 12×12×12 k-mesh for the density of states, spin-polarised): 22 s on 16 vCPUs (Intel Xeon).", "r²SCAN+SOC single point with density of states (8 atoms, 6×6×6 k-mesh, 12×12×12 k-mesh for the density of states): 54 s on 16 vCPUs (Intel Xeon).", "Together these used 1.8 vCPU-hours."]}}